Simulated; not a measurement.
{"formula": "BaAgSF", "space_group": "P4/nmm", "property": "vacancy", "of": {"defect": "S vacancy", "charge": 0}, "method": {"name": "r²SCAN supercell, relaxed in a fixed cell", "program": "dft", "known_error": "In 25 pure metals the vacancy's energy was 0.3 eV from the measured one on average and up to 1.1 eV off, and five vacancies other than O's in compounds with a gap were 0.2 to 1.1 eV too low; no alloy or metallic compound was checked, and of magnetic compounds only two oxides, whose O vacancies were 0.3 and 0.9 eV too high."}, "notes": ["It is in a supercell of 64 atoms that repeats every 12.0 Å.", "In the compound the chemical potential of S is at most its element's, and wherever it is lower, the vacancy costs less by as much.", "Only the neutral defect was calculated, though in a crystal with a gap a charged one may cost less.", "The remaining notes are on the crystal's structure and ground state.", "r²SCAN puts Cu's and Ag's filled d levels too high, so such a compound's gap is typically 0.6 to 1.1 eV too narrow, and can close."], "structure": {"origin_choice": 2, "cell": {"a": 4.245, "c": 9.37}, "sites": [["Ag", "2a", 0.75, 0.25, 0], ["Ba", "2c", 0.25, 0.25, 0.3339], ["S", "2c", 0.25, 0.25, 0.8239], ["F", "2b", 0.75, 0.25, 0.5]], "relaxed_in": "r²SCAN", "starting_structure": "a calculated one from the Materials Project"}, "values": {"formation_energy_with_its_atom_put_in_its_element_eV": 2.51, "the_same_with_no_atom_moved_eV": 3.0, "element_as": "orthorhombic S₈ (space group Fddd)", "change_of_net_moment_muB": 0.0}, "ground_state": {"method": "r²SCAN", "program": "dft", "energy_above_hull_meV_per_atom": 0, "magnetic_order": "none"}, "notes_on_the_results": {"notes": ["Relaxing moves the nearest atoms: 4 Ag by 0.23 Å inwards.", "The crystal's gap in r²SCAN is 1.90 eV, and the vacancy leaves no level deep in it, and no free electrons or holes. Its filled levels lie up to about 0.3 eV above the valence band, so any electrons that it frees lie there or lower.", "A learned potential (PET-OMat) gave DFT its first guess, and found no other low minimum by pushing the atoms around this vacancy."]}, "run_times": {"this_property": ["The learned potential PET-OMat, relaxations of a supercell with a vacancy (63 atoms, 1 defect position): 49 s on 16 vCPUs (AMD EPYC).", "r²SCAN relaxation in a fixed cell, 2 runs (9 k-points, 5 steps): 24 s (63 atoms) and 24 s (64 atoms) on 16 vCPUs (AMD EPYC).", "r²SCAN single point, 3 runs (63 atoms): from 20 s (16 k-points) to 33 s (9 k-points, spin-polarised) on 16 vCPUs (AMD EPYC), summing to 78 s.", "r²SCAN single point, 3 runs: from 7 s (8 atoms, 72 k-points) to 54 s (63 atoms, 9 k-points) on 4 vCPUs (AMD EPYC), summing to 70 s.", "Together these used 51 vCPU-minutes.", "Its runs, timed or not, include those on the perfect crystal, but not any shared ones behind its element's energy."]}}